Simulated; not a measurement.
{"formula": "AgCuCdGeSe4", "space_group": "I-4", "property": "point defect", "of": {"defect": "Al on Ge's site"}, "method": {"name": "DD-RSH-CAM supercell at one k-point, with the atoms held where r²SCAN+rVV10 left them after a search in PBEsol, and corrected for its size", "program": "VASP 6.6.1, with our DFT code for the band gap and the permittivities, and pydefect 0.10.1 for the correction", "known_error": "Four deep acceptors' levels were 0.4 to 1.2 eV deeper than measured."}, "notes": ["Those differ slightly, which adds to the error of any difference between the runs, and can by itself fail a check.", "Charges from +1 to −1 were calculated, in a supercell of 48 atoms whose images lie 10.9 Å apart. There, at one mean-value k-point, away from Γ, VASP relaxed eight defect structures with PBEsol, and then, with r²SCAN+rVV10, the best at each charge that the defect held. A relaxation stops, often at its first step in the second functional, once it is predicted to gain under 4 meV more in the first or 8 meV in the second, and that gain is counted. One that runs out of steps may have up to 50 meV left. The size correction (after Kumagai and Oba) uses a static permittivity of 11.8 to 12.9 by axis, from our DFT code's perturbation theory with r²SCAN. That functional gives this crystal a direct gap of only 0.16 eV, so the permittivity is a rough one, from a coarse k-mesh that avoids the points of high symmetry.", "Only the nearest neighbours are listed, so longer bonds may be left out.", "The remaining notes are on the crystal's structure and ground state.", "r²SCAN+rVV10 puts Cu's and Ag's filled d levels too high, so such a compound's gap is typically 0.6 to 1.1 eV too narrow, and can close."], "caution": "Some of these results are doubtful; see the notes after them.", "values": {"host_band_gap_eV": 1.12, "stable_charges": [0, -1], "transition_levels": [{"charges": "0/-1", "above_valence_band_eV": null, "below_conduction_band_eV": null}]}, "structure": {"cell": {"a": 5.863, "c": 11.303}, "sites": [["Ag", "2a", 0, 0, 0], ["Cu", "2b", 0, 0, 0.5], ["Cd", "2c", 0, 0.5, 0.25], ["Ge", "2d", 0, 0.5, 0.75], ["Se", "8g", 0.2134, 0.2544, 0.6222]], "relaxed_in": "r²SCAN+rVV10", "starting_structure": "a calculated one from the Open Quantum Materials Database"}, "ground_state": {"method": "r²SCAN+rVV10", "program": "our DFT code", "energy_above_hull_meV_per_atom": 13, "magnetic_order": "none"}, "notes_on_the_results": {"notes": ["VASP then ran DD-RSH-CAM on two of the defect's structures and on the perfect cell, with the atoms held. Those are the states that were stable in r²SCAN or might become so, and the hybrid hasn't tested any other charge. The valence-band top is the perfect cell's highest level, moved by r²SCAN's step from its k-point to the true top, and the gap of 1.1 eV is DD-RSH-CAM's by our DFT code. DD-RSH-CAM's share of exact exchange falls from 100% at short range to 9% at long range, which is the inverse of the crystal's electronic permittivity, and is half way between at 0.4 Å. In our tests DD-RSH-CAM gives Cu₂O its measured gap, but makes those of CuCl, CuBr and CuI 0.5 to 0.8 eV too wide.", "A carrier is widely spread in the hybrid. In so small a cell its exchange with itself and the size correction then make its level too deep, so that isn't settled. In our tests such acceptors came out 0.15 to 0.35 eV deeper than measured.", "As the Fermi level rises through the gap, the defect's charge goes from 0 to −1. (0/−1) isn't settled, and came out 0.25 eV above the valence-band top and 0.87 eV below the conduction-band bottom. No positive state was found to be stable in the gap.", "Counting from the valence-band top, the study from r²SCAN+rVV10's energies, in HSE06's gap of 0.8 eV, has (0/−1) shallow, about 0.051 eV from the valence-band top by a hydrogen-like model.", "At a charge of −1, it has 4 Se at 2.38 Å, where Ge had 4 Se at 2.39 Å. At a charge of 0, with one unpaired electron, it has 4 Se at 2.38 Å, where Ge had 4 Se at 2.39 Å.", "At a charge of 0 a carrier has a wide orbital, which in so small a cell gains up to 0.16 eV too much by exchange with itself, so it may be bound that much less."]}, "run_times": {"this_property": ["Our DFT code, r²SCAN DFPT permittivity and Born charges with their ground state (8 atoms, 200 k-points, 8×8×8 k-mesh for the density and further k-points of its own for the field's response): 3.0 min on 16 vCPUs (AMD EPYC).", "Our DFT code, RPA@r²SCAN dielectric matrix at one q-point with its ground state (8 atoms, 4 k-points, 810 empty bands, 150 eV screening cutoff): 19 s on 16 vCPUs (AMD EPYC).", "Our DFT code, DD-RSH-CAM single point (8 atoms, 75 k-points): 71 s on 16 vCPUs (AMD EPYC).", "Our DFT code, DD-RSH-CAM's screened stand-in single point with band energies (8 atoms, 75 k-points, bands at 1 k-point): 78 s on 16 vCPUs (AMD EPYC).", "Our DFT code, r²SCAN single point, 2 runs (8 atoms): 11 s (4×4×4 k-mesh) and 22 s (200 k-points) on 4 vCPUs (AMD EPYC).", "Our DFT code, r²SCAN single point with band energies, 3 runs (8 atoms): from 16 s (128 k-points, bands at 3 k-points) to 35 s (128 k-points, bands at 97 k-points) on 4 vCPUs (AMD EPYC), summing to 67 s.", "Our DFT code, HSE06 single point with band energies, 2 runs (8 atoms, 75 k-points): 71 s (bands at 3 k-points) and 2.5 min (bands at 1 k-point) on 16 vCPUs.", "Our DFT code, HSE06 single point (8 atoms, 75 k-points): 42 s on 16 vCPUs (AMD EPYC).", "Our DFT code, r²SCAN DFPT permittivity and Born charges with their ground state (8 atoms, 4×4×4 k-mesh): 3.6 min on 16 vCPUs (AMD EPYC).", "Our DFT code, r²SCAN DFPT Γ-point phonons with their ground state (8 atoms, 4×4×4 k-mesh): 11 min on 16 vCPUs (AMD EPYC).", "pydefect, finite-size charge corrections, 8 runs: 2 to 3 s each on 4 vCPUs (AMD EPYC), summing to 20 s.", "Its runs, timed or not, include those on the perfect crystal, and the semilocal search for the defect's structures."]}}